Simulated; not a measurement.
{"formula": "Y3AuAl3Ge2", "space_group": "P-62m", "property": "Bader charges", "method": {"name": "r²SCAN, with Bader's analysis of the density", "program": "our DFT code", "known_error": "In our tests on over 100 crystals, our DFT code's and VASP's mean charges of an element differed by 0.01 e in the median, and by about 0.3 e at most, in perchlorates, where our DFT code's match a calculation with all the electrons."}, "notes": ["A Bader charge is not an oxidation state: in a salt it's usually smaller, and in an alloy it also counts how the atoms share the space.", "Our own script averages the atoms' charges, and gives any maximum of the density on a bond between two like atoms of a non-metal or metalloid to those atoms.", "Electrons between the atoms, as in an electride, count as an atom's unless the density has a maximum there.", "The values leave out spin–orbit coupling."], "values": {"mean_charges_e": {"Y": 1.57, "Au": -3.12, "Al": 0.91, "Ge": -2.16}, "mean_basin_volumes_Å3": {"Y": 16.0, "Au": 33.5, "Al": 13.6, "Ge": 30.1}}, "structure": {"cell": {"a": 7.046, "c": 4.245}, "sites": [["Y", "3f", 0.4143, 0, 0], ["Au", "1a", 0, 0, 0], ["Al", "3g", 0.7646, 0, 0.5], ["Ge", "2d", "1/3", "2/3", 0.5]], "relaxed_in": "r²SCAN", "starting_structure": "a calculated one from the Alexandria database"}, "ground_state": {"method": "r²SCAN", "program": "our DFT code", "energy_above_hull_meV_per_atom": 3, "magnetic_order": "none"}, "run_times": {"this_property": ["Our DFT code, r²SCAN single point with Bader charges (9 atoms, 588 k-points): 23 s on 4 vCPUs (AMD EPYC)."]}}